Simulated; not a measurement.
{"formula": "Ra2PoO4", "space_group": "I4/mmm", "property": "refractive index and optical absorption", "method": {"name": "r²SCAN with spin–orbit coupling, by independent particles, without excitons, local fields or phonons", "program": "dft"}, "notes": ["Optical spectrum by independent particles, in the DFT code with r²SCAN and spin–orbit coupling, on the structure that r²SCAN relaxed, without excitons, local fields or phonons. Each transition is smeared by 0.1 eV, which limits how well an onset is placed.", "The remaining notes are on the crystal's structure and ground state.", "Rough estimates, from structures that learned potentials relaxed, put some other structures of this formula higher, and DFT didn't calculate them.", "Nearly all the compounds of Po and Ra from which the hull is built are copies of like elements' compounds, so a missing competing phase is likelier than usual.", "The ground state's two gaps alone don't show whether spin–orbit coupling has inverted the bands.", "Without spin–orbit coupling, the gap in r²SCAN of a compound of Pb, Bi or Po can be far wider than the real one, as it is in PbTe and Bi₂Te₃.", "With spin–orbit coupling a gap in r²SCAN is usually too narrow, unless the bands are inverted, so it needn't be nearer the real one than the gap without."], "caution": "Some of these results are doubtful; see the notes after them.", "values": {"refractive_index_at_589_nm": null, "onset_of_direct_absorption_at_1_per_μm_eV": null}, "structure": {"cell": {"a": 4.442, "c": 13.953}, "sites": [["Ra", "4e", 0, 0, 0.3528], ["Po", "2a", 0, 0, 0], ["O", "4c", 0, 0.5, 0], ["O", "4e", 0, 0, 0.1626]], "relaxed_in": "r²SCAN", "starting_structure": "a guess, made by putting other elements into another crystal's structure, with its cell estimated from like compounds, by learned potentials and a fit to DFT's volumes"}, "ground_state": {"method": "r²SCAN", "program": "dft", "energy_above_hull_meV_per_atom": 0, "magnetic_order": "none"}, "notes_on_the_results": {"notes": ["Since the spectrum couldn't be moved to HSE06's gap, none of the figures in these notes is given as a value.", "The coupling has inverted r²SCAN's bands, as their symmetry shows, so the gap has closed and opened again. A shift would move such a gap the wrong way. So the spectrum isn't moved to HSE06's gap. r²SCAN's least direct gap is 0.33 eV with the coupling and 0.60 without, and its band gap 0.33 and 0.60.", "Averaged over polarisations, absorption reaches 1 per μm (10⁴ cm⁻¹) at 0.33 eV, which is at the band gap of 0.33 eV, and 10 per μm at 1.82 eV. At 589 nm (2.10 eV) it is 12 per μm.", "Some polarisation reaches 1 per μm at 0.33 eV, and at 1.85 eV all of them do, a spread of 1.52 eV. By axis, it is first reached at 0.33 eV across c and 1.85 eV along c.", "Up to 7 eV, the mean ε₂, smoothed by 0.1 eV, has peaks of 9.4 at 0.5 eV, 3.7 at 2.7 eV and 5.1 at 4.7 eV.", "With the ions held, the mean permittivity is 13.29 in the static limit, for a long-wave index of 3.65 and a birefringence of 1.792. At 589 nm the mean refractive index is 2.35 (2.30 across c and 2.52 along c), with a birefringence of 0.224. That photon's energy lies above the direct gap, so the index there is the real part of a complex one, and can change fast with the wavelength. The mean index rises by 0.1068 from 656 to 486 nm, for an Abbe number of 12.7, which doesn't count, since the crystal absorbs at or near those wavelengths.", "Sunlight (AM1.5G) offers 68.5 mA/cm² above the band gap of 0.33 eV, of which a film 500 nm thick on a mirror, with no reflection at its front, absorbs 68.4. With only the radiative loss of a perfect absorber with that gap, the film's efficiency would be 6.2%.", "Without the coupling, by the same functional and shift, absorption would reach 1 per μm at 0.63 eV, which is 0.03 eV above its band gap of 0.60 eV; the spread between polarisations would be 1.82 eV; at 589 nm the absorption would be 8.0 per μm and the index 2.33; the film's efficiency would be 18.8%."], "on_the_method": {"known_error": "Our tests don't cover a spectrum that fails its checks."}}, "run_times": {"this_property": ["r²SCAN single point (7 atoms, 75 k-points): 8 s on 4 vCPUs (Intel Xeon).", "HSE06 single point with band energies (7 atoms, 147 k-points, bands at 2 k-points): 16 s on 16 vCPUs (Intel Xeon).", "r²SCAN+SOC single point with band energies (7 atoms, 100 k-points, with a search for the band edges over many further k-points): 35 s on 16 vCPUs (AMD EPYC).", "r²SCAN+SOC ground state and band symmetries (7 atoms, 6×6×6 k-mesh): 37 s on 16 vCPUs (Intel Xeon).", "r²SCAN+SOC single point with independent-particle optics (7 atoms, 243 k-points, 15,552-point k-mesh for the optics, 76 empty bands): 18 min on 32 vCPUs (Intel Xeon).", "r²SCAN single point with independent-particle optics (7 atoms, 243 k-points, 15,552-point k-mesh for the optics, 38 empty bands): 3.7 min on 16 vCPUs (Intel Xeon).", "r²SCAN single point with independent-particle optics (7 atoms, 243 k-points, 38 empty bands, k·p interpolation between the k-points): 2.5 min on 4 vCPUs (Intel Xeon).", "Together these used 11 vCPU-hours."]}}